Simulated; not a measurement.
{"step": "Cu(vtms)* → Cu* + vtms*", "abbreviations": {"vtms": "vinyltrimethylsilane, SiC5H12"}, "face": "Cu(111)", "about": "Part of a network of reactions for the thermal atomic layer deposition of Cu on itself. The slab was cut from the crystal at rev-vdW-DF2's lattice (a = 3.608 Å), and is 6.2 Å thick, with its lowest 50% of atoms held. In rev-vdW-DF2's tests of this slab with Cl, CO and an adatom, a finer k-mesh than the energies' moved an energy of adsorption by up to 0.02 eV (1.4%), a wider cell (where the site was the same) by 0.03 eV (2.2%), and more held layers by 0.04 eV (3.0%), where the percentages are of those energies' mean size.", "method": "Plane-wave PAW DFT in our DFT code. rev-vdW-DF2 made the structures and vibrations, from starts that learned potentials proposed, and r²SCAN+rVV10, optB88-vdW and RPBE are single points on those structures. optB88-vdW is close kin to rev-vdW-DF2, so their agreement shows little, and RPBE has no dispersion, so it binds large fragments too weakly. A star marks what is adsorbed. Each fragment is alone in its cell on a clean face, where a film that grows is crowded and rough. Energies are electronic, with no zero-point energy unless they say so. The slab is Cu64, with its lowest 32 atoms held, in a cell of 0.90 nm² by 25 Å, with a dipole correction. Its k-mesh is 2×2 shifted for structures and 4×4 shifted for energies, which are extrapolated from a Gaussian smearing of 0.2 eV. Each energy had a search for lower electronic states. rev-vdW-DF2's also tested for a magnet, and the other methods have spin only where it found one. Wavenumbers are with the slab held still, so by the reduced mass the stretch of a bond to one of its atoms is too low, by up to about half where that atom is much the lighter. Reactants and products are each at their lowest found, and apart, from runs that aren't among those timed here. For a metal complex that any cycle doses, a whole silane, H2, O2, O3 and N2O, that is only among the forms in which it lands from the gas. Atoms count as bonded within 1.22 times the sum of their covalent radii plus 0.1 Å, and hollows of different stacking aren't told apart.", "search": "The learned potential PET-MAD began 32 scans, and refined the lowest, which it also tried at 24 other places. Another learned potential climbed from 32 copies of the lowest tops. DFT tried 2 of the lowest paths, and a lower one may exist. Moves between sites and conformers are taken to be faster than the step. One calculator jumped between all these structures, which is the likely cause of any warning on its trajectory's energy.", "known_errors": ["Against 15 barriers of small molecules on Ru, Rh, Ir and NiAl, derived from measurements (three are those of functionals that match molecular beams, one of them RPBE), the mean absolute error was 0.41 eV (46% of the mean size) in rev-vdW-DF2, 0.50 (55%) in r²SCAN+rVV10, 0.35 (39%) in optB88-vdW and 0.16 (18%) in RPBE. On average rev-vdW-DF2 put the 7 from the gas 0.56 eV (77%) too low, the 5 splittings on the surface 0.29 eV (31%) too low and the 3 recombinations 0.28 eV (22%) too high. In rev-vdW-DF2, 29 differences between them of over 0.2 eV (0.87 on average) were 58% off, and 86% had the right sign. So rev-vdW-DF2 missed our pass mark (0.2 eV and 25%, with differences under 50% off and 85% right in sign). RPBE met it. Trends between faces are barely tested. No measured case had a halogen, a precursor or a large ligand, or was on Mo or a silicide.", "In all 26 whole reactions that were checked against tabulated enthalpies (of metal halides, carbonyls and RuO₄), all four methods put the way from the gaseous precursor to the film too far uphill, by a mean 1.6 to 1.9 eV a molecule (47% to 57% of the mean size). Their spread doesn't show this error, and how it's shared among the steps is unknown.", "A random 162 steps were searched again on PET-MAD alone, about three times as hard and from another seed. In rev-vdW-DF2 its top was over 0.1 eV lower (about 14% of a typical barrier) in 24, and that much higher in 11. Only 10 of the lower ones were converged saddles that lead to the products, and those were at most 0.5 eV lower.", "As a test of the program alone, VASP made r²SCAN+rVV10 single points on the same structures for 1099 steps of smaller fragments without spin. Its barriers differed from our DFT code's by a mean 0.004 eV (0.6% of their mean size), and by at most 0.03."], "outcome": "The top is a saddle that was converged on DFT's forces, with a negative curvature along its mode. DFT relaxations from its two sides gave the structures before and after it. Those could stop at 0.05 eV/Å, so either may be a shelf and no true minimum. It's the highest point of a path of several stages, not all of which DFT followed. The reactants are still whole on both sides of this saddle, so it only changes how they're bound. A further search went on from there towards the products, and its top lies 0.03 eV lower in rev-vdW-DF2, though that is no converged saddle.", "top_above_the_reactants_eV": {"rev-vdW-DF2": 0.81, "r²SCAN+rVV10": 0.84, "optB88-vdW": 0.79, "RPBE": 0.84, "range": "0.05 eV, 6% of their mean size (0.05 eV without RPBE)"}, "reaction_energy_eV": {"rev-vdW-DF2": 0.73, "r²SCAN+rVV10": 0.72, "optB88-vdW": 0.73, "RPBE": 1.13, "range": "0.41 eV, 50% of their mean size (0.01 eV without RPBE)", "signs": "agree"}, "rates": {"about": "By transition-state theory, at kT/h over the highest in free energy of the top and the two sides, with no tunnelling, diffusion or count of equivalent paths. Where two fragments meet, a constant is per site, and is to be multiplied by both coverages. The adsorbate's atoms vibrate harmonically on a rigid slab, with imaginary modes and those under 50 cm⁻¹ raised to that, which understates the entropy of what is loosely bound.", "°C": [200, 300, 400], "forward": {"rev-vdW-DF2_zero_point_change_to_the_top_eV": -0.04, "rev-vdW-DF2_prefactor_over_the_top_at_300_°C_per_s": "5.7e+12", "log10_rate_constant_per_s": {"rev-vdW-DF2": [4.4, 5.9, 7.0], "r²SCAN+rVV10": [4.2, 5.7, 6.8], "optB88-vdW": [4.7, 6.2, 7.2], "RPBE": [0.9, 3.1, 4.6], "range": [3.8, 3.1, 2.6], "range_without_RPBE": [0.5, 0.5, 0.4]}}, "backward": {"rev-vdW-DF2_zero_point_change_to_the_top_eV": -0.01, "rev-vdW-DF2_prefactor_over_the_top_at_300_°C_per_s": "1.2e+13", "log10_rate_constant_per_s": {"rev-vdW-DF2": [12.2, 12.4, 12.5], "r²SCAN+rVV10": [11.8, 12.1, 12.2], "optB88-vdW": [12.6, 12.7, 12.8], "RPBE": [13.0, 13.1, 13.1], "range": [1.2, 1.0, 0.9], "range_without_RPBE": [0.8, 0.6, 0.6]}}}, "in_rev-vdW-DF2": {"apart": {"Cu(vtms)*": "Cu to 3 Cu", "Cu*": "Cu to 3 Cu", "vtms*": "C to 1 Cu (×2)"}, "along_the_path": {"before": {"eV_against_the_top_on_the_structures_mesh": -0.82, "parting_Cu1–C5_Å": 2.08, "bonded": "Cu to 3 Cu"}, "top": {"eV_against_the_top_on_the_structures_mesh": 0.0, "parting_Cu1–C5_Å": 3.09, "bonded": "Cu to 3 Cu"}, "after": {"eV_against_the_top_on_the_structures_mesh": -0.05, "parting_Cu1–C5_Å": 4.25, "bonded": "Cu to 3 Cu"}}, "at_the_top": {"bonds_to_the_slab_Å": {"Cu1–Cu(s)": [2.39, 2.4, 2.41]}, "own_bonds_Å": {"C2–C5": 1.34, "C5–Si7": 1.87, "Si7–C8": 1.87, "Si7–C12": 1.88, "Si7–C16": 1.9}, "bader_charge_e": 0.14, "bader_charges_e": {"Cu1": 0.15, "C2": -0.07, "C5": -0.73, "Si7": 2.79, "C8": -0.73, "C12": -0.69, "C16": -0.74}, "work_function_eV": {"clean": 5.02, "with_it": 3.88}, "d_band_centre_of_the_bonded_atoms_when_clean_eV": -2.44, "largest_move_of_a_slab_atom_Å": 0.03, "wavenumbers_cm-1": "42i 18 34 40 53 62 80 83 120 135 156 168 176 181 186 209 224 267 346 496 565 628 657 665 681 717 750 814 824 841 936 987 993 1214 1236 1244 1253 1384 1387 1399 1405 1411 1416 1434 1570 2767 2908 2926 2939 2960 2982 2994 3000 3009 3012 3018 3077", "structure_Å": "Cu1 0.00 0.00 1.87; C2 2.69 2.55 3.12; H3 2.59 3.56 2.70; H4 3.69 2.12 3.06; C5 1.65 1.90 3.67; H6 0.68 2.43 3.68; Si7 1.79 0.25 4.53; C8 3.35 -0.64 4.01; H9 4.25 -0.08 4.30; H10 3.41 -1.63 4.49; H11 3.38 -0.79 2.92; C12 1.75 0.53 6.39; H13 2.59 1.17 6.70; H14 1.81 -0.42 6.94; H15 0.82 1.04 6.70; C16 0.27 -0.82 4.10; H17 0.11 -1.59 4.87; H18 0.40 -1.42 3.17; H19 -0.67 -0.24 4.06; Cu(s) -1.32 0.77 0.02; Cu(s) -0.04 -1.47 -0.02; Cu(s) 1.25 0.78 -0.01"}}, "notes": ["vtms* is taken as it lands from the gas, with no full bond from its Si to the slab. A form with one may be much lower, and may be the one in which it lands on another face.", "In RPBE the top lies below the reactants or the products, so the barrier is only the rise to the higher of those."], "run_times": ["a search for a fragment's poses with the learned potential PET-MAD (83 atoms): 873 s on 16 vCPUs (AMD EPYC).", "a search for a step's saddles with the learned potential PET-MAD, 2 runs (83 atoms): 1,114 to 2,278 s each on 16 vCPUs (AMD EPYC).", "rev-vdW-DF2 search for a saddle and its ends in our DFT code, with the learned potential PET-MAD choosing the steps, 2 runs (83 atoms): 792 to 5,429 s each on 16 vCPUs (AMD EPYC, Intel Xeon).", "rev-vdW-DF2 relaxation of a slab in our DFT code (64 atoms): 33 s on 16 vCPUs (AMD EPYC).", "rev-vdW-DF2 single point on a slab in our DFT code, with a search for lower electronic states, 3 runs (64 to 83 atoms): 22 to 408 s each on 16 vCPUs (AMD EPYC).", "r²SCAN+rVV10 single point on a slab in our DFT code, with a search for lower electronic states, 2 runs (64 to 83 atoms): 210 to 489 s each on 16 vCPUs (AMD EPYC).", "optB88-vdW single point on a slab in our DFT code, with a search for lower electronic states, 2 runs (64 to 83 atoms): 73 to 106 s each on 16 vCPUs (AMD EPYC, Intel Xeon).", "RPBE single point on a slab in our DFT code, with a search for lower electronic states, 2 runs (64 to 83 atoms): 50 to 75 s each on 16 vCPUs (AMD EPYC).", "searches for saddles and their ends with a learned potential, and not DFT (83 atoms): 18 s on one shared H100.", "rev-vdW-DF2 force constants of an adsorbate by finite differences in our DFT code, 4 runs (83 atoms): 418 to 1,084 s each on 16 vCPUs (AMD EPYC, Intel Xeon)."]}